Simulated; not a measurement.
{"formula": "BaS3O9", "space_group": "P2_1", "property": "piezoelectric response", "method": {"name": "r²SCAN, from the Berry phases and stresses of strained cells, the Born charges and the vibrations at Γ, at 0 K", "program": "dft", "known_error": "In our tests of r²SCAN on three crystals like wurtzite, d₃₃ was 2 to 20% from the measured one, and a soft crystal's coefficients, or those whose electrons' and atoms' parts largely cancel, can be much further off."}, "notes": ["The coefficients are the independent ones of one domain, in Voigt's notation, with x along a and y in the plane of a and b. e is for a held strain, and d for a free crystal. Both change sign in the inverted crystal.", "The remaining notes are on the crystal's structure and ground state.", "The gap in r²SCAN is typically 20 to 30% too narrow, by our tests."], "caution": "Some of these results are doubtful; see the notes after them.", "values": {"largest_longitudinal_e_C_per_m2": 0.13, "largest_longitudinal_d_pC_per_N": 5.8, "largest_shear_d_pC_per_N": 12.9, "size_of_hydrostatic_d_pC_per_N": 3.0, "largest_longitudinal_g_mV_m_per_N": 114, "largest_thickness_coupling_k2_percent": 0.9, "largest_shear_thickness_coupling_k2_percent": null, "largest_clamped_film_e31f_C_per_m2": 0.13, "largest_harvesting_figure_GPa": 0.33, "e_C_per_m2": {"e14": 0.0, "e16": -0.03, "e21": 0.11, "e22": 0.05, "e23": 0.08, "e25": -0.04, "e34": 0.1, "e36": -0.05}, "d_pC_per_N": {"d14": 1.0, "d16": -3.1, "d21": 1.3, "d22": 0.3, "d23": 1.5, "d25": -2.5, "d34": 12.4, "d36": -6.8}, "elastic_constants_GPa": {"C11": 46.5, "C12": 16.5, "C13": 23.0, "C22": 48.4, "C23": 16.5, "C33": 39.5, "C44": 9.9, "C55": 16.4, "C66": 12.2, "C15": -3.6, "C25": 3.2, "C35": 5.9, "C46": 2.9}}, "structure": {"cell": {"a": 8.088, "b": 7.867, "c": 7.592, "beta": 121.82}, "sites": [["Ba", "2a", 0.2745, 0, 0.3227], ["S", "2a", 0.1066, 0.136, 0.7299], ["S", "2a", 0.2145, 0.5145, 0.2502], ["S", "2a", 0.3748, 0.5221, 0.8743], ["O", "2a", 0.0718, 0.4971, 0.3401], ["O", "2a", 0.0903, 0.5546, 0.0325], ["O", "2a", 0.0181, 0.3013, 0.7036], ["O", "2a", 0.3081, 0.6905, 0.795], ["O", "2a", 0.166, 0.0966, 0.5864], ["O", "2a", 0.2503, 0.0945, 0.944], ["O", "2a", 0.3083, 0.3498, 0.2993], ["O", "2a", 0.3533, 0.6497, 0.3688], ["O", "2a", 0.4278, 0.4149, 0.7565]], "relaxed_in": "r²SCAN", "starting_structure": "a calculated one from the Alexandria database"}, "ground_state": {"method": "r²SCAN", "program": "dft", "energy_above_hull_meV_per_atom": 3, "magnetic_order": "none"}, "notes_on_the_results": {"notes": ["The longitudinal e is largest in size along (x, y, z) = (−0.22, 0.63, 0.74), at +0.13 C/m². Of that, −0.03 comes from the electrons with the atoms held, and +0.16 from the atoms' shifts.", "A plate's most nearly longitudinal thickness vibration has a coupling k² of up to 0.9%, with the plate's normal along (x, y, z) = (−0.29, 0.60, 0.74). Along it, the static permittivity with the cell held is 5.5, and the stiffness against stretching is 36 GPa. A shear thickness vibration's k² is too unsure to count as a result, since a small error in the forces would change it by more than a quarter.", "In a film that its substrate holds in the plane, the transverse coefficient e₃₁,f, which is the charge on its faces for a stretch in the plane, is up to 0.13 C/m² in size, with the film's normal along (x, y, z) = (0.00, 0.39, 0.92). With that normal, e₃₁,f is −0.13 C/m² for a stretch along (x, y, z) = (0.40, 0.84, −0.36), against 0.00 for one across that. Of the −0.13, +0.04 comes from the electrons with the atoms held, and −0.17 from the atoms' shifts, to which the vibration at 113 cm⁻¹ (58% O, 27% Ba and 15% S, by kinetic energy) gives −0.11. The harvesting figure e₃₁,f²/ε is up to 0.33 GPa, with the normal along (x, y, z) = (−0.09, 0.42, 0.90), where the film's relative permittivity is 6.0.", "In size, the largest longitudinal d is 5.8 pC/N, along (x, y, z) = (−0.20, 0.58, 0.79). The largest voltage coefficient g of a plate with electrodes on its faces, which is d over the free crystal's permittivity, both along its normal, is 114 mV m/N, along (x, y, z) = (−0.26, 0.59, 0.77). The largest shear coefficient of any cut is 12.9 pC/N in size, with the field along (x, y, z) = (−0.18, 0.00, 0.98), and the shear in a plane that contains the field. The hydrostatic coefficient, which is the polarisation that an equal pressure on all sides gives, is 3.0 pC/N in size. For a field along the polar axis, in whichever sense gives the larger result, the least of the three principal strain coefficients is 0.1 pC/N. That is no further from zero than its error of 0.8 pC/N, so its sign isn't settled.", "Those oversensitive figures came out as follows: the shear k² 2.5%.", "The remaining notes are on the crystal's structure and ground state.", "The crystal's relaxation moved far from the starting structure."]}, "run_times": {"this_property": ["r²SCAN DFPT Γ-point phonons, permittivity and Born charges with their ground state (26 atoms, 3×3×3 k-mesh, further k-points of its own for the field's response): 81 s on 16 vCPUs (AMD EPYC).", "r²SCAN single point with Berry-phase polarisation, 9 runs (26 atoms, 4×4×4 k-mesh): 13 to 22 s each on 16 vCPUs (AMD EPYC), summing to 2.5 min.", "Together these used 61 vCPU-minutes."]}}